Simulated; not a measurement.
{"material": "A free film of monoclinic (P2₁/c) ZrO2 with (-111) faces, 6 layers of cations thick, at its crystal's own lattice, bare, doped with 1 × (1 Sn for Zr) in the cell", "series": ["A free film of monoclinic (P2₁/c) ZrO2 with (-111) faces, 6 layers of cations thick, at its crystal's own lattice, bare, doped with 1 × (a dopant's neutral group) in the cell. What changes is the dopant.", "A free film of a compound in the phase monoclinic (P2₁/c) with (-111) faces, 6 layers of cations thick, at its crystal's own lattice, bare, doped with 1 × (1 Sn for the host's cation) in the cell. What changes is the compound.", "A free film of ZrO2, 6 layers of cations thick, with 4 in each, at its crystal's own lattice, doped with 1 × (1 Sn for Zr) in the cell. What changes is the phase and its face."], "method": "Plane-wave PAW DFT in VASP 6.6.1, with static nuclei and a 600 eV cutoff, on a neutral periodic film of Zr23SnO48 with 14 Å of vacuum and a dipole correction. It was cut from the crystal's r²SCAN+rVV10 structure (indexed on a cell of 5.130, 5.234 and 5.291 Å at 90.0°, 99.1° and 90.0°), with a face of 6.760 × 7.328 Å at 63.6°. Energies are on a 1×2 k-mesh that is shifted off Γ. Levels are on a 2×2 one with Γ, which can miss a band's edge, and so are HSE06's energies, as differences from r²SCAN+rVV10's. One-shot HSE06 is HSE06's energy and levels on r²SCAN+rVV10's orbitals, without self-consistency. There is no vibrational energy, substrate or electrode. The cell has 24 cation sites, 4 in each layer, so the dopants aren't dilute. At each depth the learned potential PET-MAD, with an electrostatic term of ours, searched their sites and surroundings, from the undoped film's r²SCAN+rVV10 structure. The dopants stay in the named layers of cations, or for an anion beside them, and anything that only balances their charge may lie about a layer further. The middle is only 2 layers under a face's, so it isn't the bulk. It is both central layers, which dopants may share, so the sign of the vacuum's step there can depend on which the search took. r²SCAN+rVV10 relaxed the lowest few, with every atom free and steps from PET-MAD, and the other functionals' values are single points on the lowest that keeps the phase, or failing that the lowest. For the solution energy the undoped film takes up 1 cation of rutile SnO2 and gives off 1 cation of monoclinic ZrO2. By our own mark, a doped film keeps its phase if the bonds of the half of its cations that lie furthest from the dopants are, as vectors, within 0.16 Å of the undoped film's on average.", "known_errors": ["r²SCAN+rVV10's segregation energies, against 4 estimated from annealed surfaces (Y in ZrO2 and Al2O3, Ca in MgO and Mg in Al2O3): 143% off on average (our mark is 50%), and 3 are too large in size; 4 of 4 have the right sign. This missed our marks. Their trends across dopants, and the solution energies, are unchecked.", "The crystals' ionisation energies in HSE06, one-shot or self-consistent, against 9 from photoemission on oxides and GaN: 7% off on average (our mark is 10%), and 3 are too large in size; the changes between them are 71% off (mark 50%), and 24 of 27 go the right way. This missed our marks.", "A search with twice the effort, from another seed, found a lower form, by over 0.05 eV a cell, in 3 of 35 of the dopants' depths that keep their phase. The largest gain was 1.05 eV a cell, or 70% of their mean solution energy.", "In PBEsol, Quantum ESPRESSO's energies for each area differ from VASP's by 1.1% on average, in 82 of our bare films.", "On average over the 319 of our bare ZrO2 films that had both, one-shot HSE06 differs from self-consistent HSE06 by 0.2% in the energy for each area, +0.05 eV (+0.6%) in the ionisation energy and +0.12 eV (+2.4%) in the gap.", "A dopant's own empty level may be further off. One-shot gaps are wider than self-consistent ones by 10% in TiO2, 32% in CeO2, and within 5% of them in our other compounds that had both.", "A doped film often has several nearly tied forms, and which is lowest can change the vacuum's step by 1 eV, or as much as its whole size."], "thickness_at_the_crystal's_density_nm": 1.9, "segregation_energy_eV_per_Sn": {"about": "The film's energy with the dopants there, over that with them in its middle.", "in the top layer": {"r²SCAN+rVV10": -0.308, "r²SCAN": -0.316, "PBEsol": -0.347, "LDA": -0.351, "one-shot HSE06": -0.32, "methods_agree_on_the_sign": "yes"}, "in the second layer": {"r²SCAN+rVV10": -0.052, "r²SCAN": -0.056, "PBEsol": -0.051, "LDA": -0.054, "one-shot HSE06": -0.069, "methods_agree_on_the_sign": "yes"}}, "about_the_edges": "Against the vacuum beside each face. The film's own edges are its last filled and first empty levels, wherever in the film they lie.", "the_undoped_film's_own_edges_eV": {"r²SCAN+rVV10": {"top": {"ionisation_energy": 6.85, "electron_affinity": 2.96}, "bottom": {"ionisation_energy": 6.85, "electron_affinity": 2.95}, "gap": 3.89}, "one-shot HSE06": {"top": {"ionisation_energy": 7.6, "electron_affinity": 2.52}, "bottom": {"ionisation_energy": 7.59, "electron_affinity": 2.52}, "gap": 5.08}}, "about_the_sites": "Coordinations are Hoppe's effective ones, with their weighted bond lengths, and charges are Bader's.", "with_the_dopants": {"in the top layer": {"search": "PET-MAD relaxed 178 starts, of which 0 left the phase, and r²SCAN+rVV10 relaxed 2. Of PET-MAD's starts, 4 came from the forms that like dopants or hosts take. The others ended +0.29 eV from this one.", "r²SCAN+rVV10_change_in_the_bonds_far_from_them_A": 0.0, "that_change_in_each_layer_from_the_top_A": [0.03, 0.02, 0.0, 0.0, 0.0, 0.0], "solution_energy_eV_per_Sn": {"r²SCAN+rVV10": 0.226, "r²SCAN": 0.241, "PBEsol": 0.144, "LDA": 0.143, "one-shot HSE06": 0.3, "methods_agree_on_the_sign": "yes"}, "change_from_the_undoped_film_in_the_top's_vacuum_over_the_bottom's_eV": {"r²SCAN+rVV10": 0.06, "r²SCAN": 0.06, "PBEsol": 0.05, "LDA": 0.05}, "the_film's_own_edges_eV": {"r²SCAN+rVV10": {"top": {"ionisation_energy": 6.91, "electron_affinity": 3.27}, "bottom": {"ionisation_energy": 6.85, "electron_affinity": 3.21}, "gap": 3.64}, "one-shot HSE06": {"top": {"ionisation_energy": 7.66, "electron_affinity": 2.94}, "bottom": {"ionisation_energy": 7.6, "electron_affinity": 2.88}, "gap": 4.72}}, "r²SCAN+rVV10_sites": [{"what": "Sn", "depth_under_the_top_layer_A": 0.2, "coordination": 5.9, "bond_A": 2.101, "bader_charge_e": 2.49}]}, "in the second layer": {"search": "PET-MAD relaxed 180 starts, of which 0 left the phase, and r²SCAN+rVV10 relaxed 2. Of PET-MAD's starts, 6 came from the forms that like dopants or hosts take. The others ended +0.06 eV from this one.", "r²SCAN+rVV10_change_in_the_bonds_far_from_them_A": 0.0, "that_change_in_each_layer_from_the_top_A": [0.03, 0.05, 0.01, 0.01, 0.0, 0.0], "solution_energy_eV_per_Sn": {"r²SCAN+rVV10": 0.482, "r²SCAN": 0.501, "PBEsol": 0.44, "LDA": 0.44, "one-shot HSE06": 0.551, "methods_agree_on_the_sign": "yes"}, "change_from_the_undoped_film_in_the_top's_vacuum_over_the_bottom's_eV": {"r²SCAN+rVV10": -0.01, "r²SCAN": -0.01, "PBEsol": -0.01, "LDA": -0.01}, "the_film's_own_edges_eV": {"r²SCAN+rVV10": {"top": {"ionisation_energy": 6.84, "electron_affinity": 3.08}, "bottom": {"ionisation_energy": 6.85, "electron_affinity": 3.09}, "gap": 3.76}, "one-shot HSE06": {"top": {"ionisation_energy": 7.59, "electron_affinity": 2.69}, "bottom": {"ionisation_energy": 7.6, "electron_affinity": 2.69}, "gap": 4.9}}, "r²SCAN+rVV10_sites": [{"what": "Sn", "depth_under_the_top_layer_A": 2.85, "coordination": 6.4, "bond_A": 2.109, "bader_charge_e": 2.58}]}, "in the middle": {"search": "PET-MAD relaxed 181 starts, of which 0 left the phase, and r²SCAN+rVV10 relaxed 1. Of PET-MAD's starts, 7 came from the forms that like dopants or hosts take.", "r²SCAN+rVV10_change_in_the_bonds_far_from_them_A": 0.01, "that_change_in_each_layer_from_the_top_A": [0.0, 0.0, 0.01, 0.04, 0.02, 0.01], "solution_energy_eV_per_Sn": {"r²SCAN+rVV10": 0.534, "r²SCAN": 0.557, "PBEsol": 0.491, "LDA": 0.494, "one-shot HSE06": 0.62, "methods_agree_on_the_sign": "yes"}, "change_from_the_undoped_film_in_the_top's_vacuum_over_the_bottom's_eV": {"r²SCAN+rVV10": -0.01, "r²SCAN": -0.01, "PBEsol": 0.0, "LDA": 0.0}, "the_film's_own_edges_eV": {"r²SCAN+rVV10": {"top": {"ionisation_energy": 6.85, "electron_affinity": 3.14}, "bottom": {"ionisation_energy": 6.85, "electron_affinity": 3.15}, "gap": 3.7}, "one-shot HSE06": {"top": {"ionisation_energy": 7.59, "electron_affinity": 2.75}, "bottom": {"ionisation_energy": 7.6, "electron_affinity": 2.75}, "gap": 4.85}}, "r²SCAN+rVV10_sites": [{"what": "Sn", "depth_under_the_top_layer_A": 9.84, "coordination": 6.6, "bond_A": 2.118, "bader_charge_e": 2.58}]}}, "r²SCAN+rVV10_structure_with_the_dopants_in_the_top_layer": {"cell_A": [[6.76, 0.0, 0.0], [3.255, 6.566, 0.0], [0.0, 0.0, 32.3]], "fractional_positions": {"O": "0.4714 0.8544 0.7833; 0.8487 0.9939 0.7690; 0.3775 0.5013 0.7672; 0.0839 0.1695 0.7554; 0.8176 0.5308 0.7483; 0.4867 0.1786 0.7234; 0.0467 0.6972 0.7172; 0.4000 0.8269 0.7062; 0.7828 0.2450 0.6868; 0.1427 0.3535 0.6743; 0.7000 0.8799 0.6682; 0.3847 0.5264 0.6531; 0.1060 0.9048 0.6408; 0.7909 0.5499 0.6265; 0.3489 0.0744 0.6201; 0.7098 0.1946 0.6088; 0.0903 0.6008 0.5877; 0.4474 0.7251 0.5759; 0.0071 0.2475 0.5697; 0.6896 0.8957 0.5558; 0.4126 0.2702 0.5423; 0.0953 0.9181 0.5283; 0.6549 0.4407 0.5224; 0.0106 0.5654 0.5105; 0.3967 0.9663 0.4896; 0.7525 0.0910 0.4778; 0.3119 0.6140 0.4718; 0.9946 0.2619 0.4579; 0.7176 0.6361 0.4442; 0.4003 0.2844 0.4305; 0.9598 0.8067 0.4242; 0.3165 0.9320 0.4124; 0.6977 0.3364 0.3914; 0.0599 0.4559 0.3800; 0.6160 0.9827 0.3736; 0.3019 0.6272 0.3601; 0.0226 0.0052 0.3465; 0.7094 0.6524 0.3324; 0.2641 0.1762 0.3256; 0.6227 0.2881 0.3136; 0.0129 0.7005 0.2940; 0.3648 0.8306 0.2832; 0.9190 0.3548 0.2771; 0.5958 0.9990 0.2527; 0.3274 0.3616 0.2448; 0.0286 0.0286 0.2334; 0.5626 0.5398 0.2303; 0.9409 0.6719 0.2167", "Zr": "0.2149 0.8452 0.7559; 0.7244 0.2912 0.7476; 0.6788 0.8476 0.7391; 0.5052 0.2144 0.6576; 0.0250 0.6687 0.6504; 0.4646 0.7649 0.6444; 0.9895 0.2134 0.6361; 0.8090 0.5851 0.5598; 0.3339 0.0318 0.5514; 0.7690 0.1334 0.5464; 0.2928 0.5813 0.5387; 0.1146 0.9506 0.4613; 0.6383 0.3985 0.4538; 0.0734 0.5000 0.4487; 0.5982 0.9469 0.4403; 0.4180 0.3181 0.3642; 0.9435 0.7668 0.3557; 0.3832 0.8621 0.3497; 0.9011 0.3182 0.3426; 0.2420 0.1340 0.2612; 0.7320 0.6841 0.2609; 0.6827 0.2421 0.2526; 0.1959 0.6855 0.2442", "Sn": "0.1657 0.3951 0.7392"}}, "run_times": ["a crystal's r²SCAN+rVV10 relaxation in VASP, with steps from PET-MAD (12 atoms): 274 s on 16 vCPUs (AMD EPYC).", "a search of the faces with the learned potential PET-MAD, 2 runs (72 atoms): 107 to 313 s each on 16 vCPUs (Intel Xeon).", "a film's r²SCAN+rVV10 relaxation in VASP, with steps from PET-MAD, 10 runs (72 atoms): 818 to 4,473 s each on 16 vCPUs (AMD EPYC, Intel Xeon).", "a search of the dopants' sites with the learned potential PET-MAD, 6 runs (72 atoms): 121 to 187 s each on 32 vCPUs (AMD EPYC, Intel Xeon).", "a search of the dopants' sites with the learned potential PET-MAD, 3 runs (72 atoms): 62 to 74 s each on 8 vCPUs (AMD EPYC).", "a film's single points in VASP, in r²SCAN+rVV10, r²SCAN, PBEsol and the LDA, with Bader's charges by critic2, 4 runs (72 atoms): 1,437 to 2,410 s each on 16 vCPUs (AMD EPYC, Intel Xeon).", "a film's one-shot HSE06 single point in VASP, after one in r²SCAN+rVV10, 4 runs (72 atoms): 1,086 to 2,127 s each on 32 vCPUs (AMD EPYC, Intel Xeon).", "a crystal's single points in VASP, in r²SCAN+rVV10, r²SCAN, PBEsol and the LDA, with Bader's charges by critic2, 2 runs (6 to 12 atoms): 200 to 253 s each on 8 vCPUs (AMD EPYC).", "a crystal's one-shot HSE06 single point in VASP, after one in r²SCAN+rVV10, 3 runs (6 to 12 atoms): 160 to 276 s each on 8 vCPUs (AMD EPYC).", "a crystal's r²SCAN+rVV10 relaxation in VASP, with steps from PET-MAD (6 atoms): 271 s on 8 vCPUs (AMD EPYC).", "a crystal's single points in VASP, in r²SCAN+rVV10, r²SCAN, PBEsol and the LDA, with Bader's charges by critic2 (12 atoms): 179 s on 16 vCPUs (AMD EPYC)."]}